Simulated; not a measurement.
{"material": "Y₂C on InP(001)", "family": "metallic compounds on III–V and II–VI semiconductors", "design": {"semiconductor": "InP", "face": "(001)", "contact": "Y2C"}, "name": "Y₂C on InP(001)", "semiconductor": "InP", "semiconductor_face": "(001)", "contact": "Y2C", "contact_structure": "relaxed from COD 1531888", "contact_space_group": "R-3m", "spin": "none, so any magnetic order is left out", "terminating_element": null, "segregated_element": null, "method": "Periodic cells of alternating semiconductor and contact, each with two interfaces and its own orientation of the contact, which takes the strain. The learned potential PET-MAD chose each cell's endings and arrangement. Our DFT code then relaxed all but the semiconductor's middle in r²SCAN (PAW, 480 eV). A barrier joins r²SCAN's Fermi level to the bulk's HSE06 band edges through the electrostatic potential in that middle, with spin–orbit coupling in the valence edge. It and the interface energy are means of the cell's two interfaces. The interface energy is against the bulk semiconductor and the strained contact, whose strain energy is the learned potential's, at the chemical potentials given, which are in the middle of any range that is left free, and against the pure element for any added atoms. That with no reservoir has each cell at the potentials that favour it least, of those that the two crystals allow. A relaxation has settled once its forces are under 0.12 eV/Å and the next step promises under 0.03 eV, or once they are under 0.35 eV/Å and two steps have gained under 0.03 eV.", "check_against_measurements": {"summary": "This method failed its comparison with measurements on such contacts. Against 47 published barriers of cleanly laid contacts on III–V crystals, nearly all pure metals and two on an antimony-covered face, it was 0.30 eV off (root mean square), and 0.19 eV too low on average. The difference between two contacts on one crystal was 0.22 eV off, which is worse than the 0.17 eV of predicting none, though the difference between two semiconductors under one metal did beat that. These compounds, the ordered alloys and interface energies are unchecked. So these values are this method's, and aren't known to be a real contact's.", "properties": {}}, "notes": ["every interface is clean and at 0 K; the search lets the outer 3 to 4 Å of each crystal mix, which for a reactive metal can take up most or all of the contact, as that may be only 11 Å thick", "the search is short and can miss the lowest arrangement, and the barriers have no image lowering or band bending", "the k-mesh is shifted to leave out the zone's centre, so states at a band's very edge aren't sampled; a negative barrier means that the Fermi level lies in the band, and its size is rough", "VASP supplied the band edges' small steps from the k-mesh to the true extrema, and the spin–orbit shift"], "caution": "Some of these results are doubtful; see the notes after them.", "electron_barrier_eV": -0.22, "hole_barrier_eV": 1.56, "hse06_band_gap_eV": 1.34, "interface_energy_J_per_m2": -2.36, "interface_energy_with_no_reservoir_J_per_m2": -1.63, "values_are": "means over the cells", "cells_without_a_result": 0, "barrier_standard_error_eV": 0.14, "barrier_standard_error_is": "from the 0.14 eV by which such a contact's cells usually scatter", "chemical_potentials_against_the_elements_eV": {"In": -0.38, "P": -0.38, "Y": -0.35, "C": -0.71}, "cells": [{"contact_face": "(0001)", "contact_strains_percent": [-2.1, -5.8], "area_angstrom2": 52.3, "formula": "C10In24P31Y26", "electron_barrier_eV": -0.22, "hole_barrier_eV": 1.56, "interface_energy_J_per_m2": -2.36, "k_mesh": [6, 4, 1], "largest_force_eV_per_angstrom": 0.062, "relaxation_settled": true, "thickest_mixed_layer_angstrom": 1.7, "contact_atoms": 36, "contact_atoms_over_3.6_angstrom_from_the_semiconductors": 19, "structure_from_the_learned_potential": {"lattice_angstrom": [[4.174, 4.174, 0.0], [-8.349, 4.174, 0.0], [-1.888, 1.802, 39.818]], "species": ["P", "P", "P", "P", "P", "Y", "Y", "Y", "In", "In", "In", "P", "P", "P", "In", "In", "In", "P", "P", "P", "In", "In", "In", "P", "P", "P", "In", "In", "In", "P", "P", "P", "In", "In", "In", "P", "P", "P", "In", "In", "In", "P", "P", "P", "In", "In", "In", "P", "P", "P", "In", "In", "In", "Y", "Y", "Y", "P", "P", "P", "P", "P", "Y", "Y", "Y", "Y", "Y", "C", "C", "C", "C", "C", "Y", "Y", "Y", "Y", "Y", "Y", "Y", "Y", "Y", "Y", "C", "C", "C", "C", "C", "Y", "Y", "Y", "Y", "Y"], "cartesian_positions_angstrom": [[0.145, 1.915, -13.352], [-5.404, 3.318, -13.259], [-1.161, 5.291, -13.21], [-2.038, 2.05, -13.116], [-4.994, 6.607, -12.953], [1.084, 4.002, -11.855], [-3.286, 4.322, -11.792], [-7.394, 4.138, -11.619], [-0.958, 2.13, -10.207], [-0.834, 6.221, -10.181], [-5.007, 6.23, -9.971], [2.062, 4.186, -9.041], [-2.112, 4.166, -9.016], [-6.256, 4.139, -8.953], [-4.147, 4.16, -7.37], [4.169, 4.195, -7.401], [-0.005, 4.168, -7.422], [-4.174, 6.271, -5.928], [-0.002, 2.097, -5.922], [-4.17, 2.065, -5.92], [-2.087, 2.087, -4.428], [-2.087, 6.262, -4.428], [-6.262, 6.262, -4.428], [-2.087, 4.174, -2.952], [-6.262, 4.174, -2.952], [2.087, 4.174, -2.952], [4.174, 4.174, -1.476], [0.0, 4.174, -1.476], [-4.174, 4.174, -1.476], [0.0, 2.087, 0.0], [-4.174, 2.087, 0.0], [-4.174, 6.262, 0.0], [-2.087, 6.262, 1.476], [2.087, 2.087, 1.476], [-2.087, 2.087, 1.476], [-6.262, 4.174, 2.952], [2.087, 4.174, 2.952], [-2.087, 4.174, 2.952], [0.0, 4.174, 4.428], [-4.174, 4.174, 4.428], [0.0, 0.0, 4.428], [-4.16, 2.089, 5.931], [-4.197, 6.262, 5.917], [0.006, 2.083, 5.919], [2.074, 2.091, 7.42], [-2.062, 2.086, 7.412], [-2.104, 6.288, 7.364], [-2.065, 4.194, 8.964], [-6.266, 4.136, 9.008], [2.094, 4.15, 9.043], [0.01, 5.443, 10.069], [-4.204, 5.363, 10.16], [0.05, 1.17, 10.171], [-2.062, 3.11, 11.645], [-2.025, 7.146, 11.831], [2.034, 3.172, 11.847], [-0.326, 4.792, 12.919], [0.957, 1.0, 13.227], [-4.069, 3.969, 13.269], [-4.132, 6.161, 13.337], [-1.238, 1.106, 13.318], [0.146, 2.827, 15.309], [3.577, 3.669, 15.483], [-2.325, 5.3, 15.315], [-3.187, 1.978, 15.276], [-5.671, 4.573, 15.453], [-1.783, 3.373, 16.699], [1.547, 4.204, 16.774], [-4.274, 5.878, 16.928], [-0.963, 6.718, 16.752], [0.72, 0.901, 16.903], [2.119, 2.316, 18.183], [-2.841, 7.287, 18.169], [-0.385, 4.779, 18.071], [-1.24, 1.472, 18.118], [-3.689, 3.918, 18.105], [-1.779, 3.39, 21.737], [1.55, 4.249, 21.774], [-4.332, 5.92, 21.704], [-0.958, 6.725, 21.69], [0.688, 0.928, 21.756], [-3.731, 3.965, 22.985], [-0.392, 4.832, 23.062], [2.13, 2.312, 23.097], [-2.912, 7.334, 22.976], [-1.233, 1.477, 23.137], [0.175, 2.878, 24.546], [3.485, 3.733, 24.545], [-2.41, 5.374, 24.397], [-3.153, 2.023, 24.537], [-5.678, 4.46, 24.426]]}, "structure_relaxed_in_r2scan": {"lattice_angstrom": [[4.174, 4.174, 0.0], [-8.349, 4.174, 0.0], [-1.911, 1.786, 39.768]], "species": ["P", "P", "P", "P", "P", "Y", "Y", "Y", "In", "In", "In", "P", "P", "P", "In", "In", "In", "P", "P", "P", "In", "In", "In", "P", "P", "P", "In", "In", "In", "P", "P", "P", "In", "In", "In", "P", "P", "P", "In", "In", "In", "P", "P", "P", "In", "In", "In", "P", "P", "P", "In", "In", "In", "Y", "Y", "Y", "P", "P", "P", "P", "P", "Y", "Y", "Y", "Y", "Y", "C", "C", "C", "C", "C", "Y", "Y", "Y", "Y", "Y", "Y", "Y", "Y", "Y", "Y", "C", "C", "C", "C", "C", "Y", "Y", "Y", "Y", "Y"], "cartesian_positions_angstrom": [[0.196, 1.927, -13.367], [-5.396, 3.336, -13.262], [-1.135, 5.306, -13.208], [-1.984, 2.064, -13.102], [-4.953, 6.631, -13.006], [1.089, 4.016, -11.881], [-3.286, 4.348, -11.829], [-7.399, 4.139, -11.638], [-0.93, 2.138, -10.083], [-0.793, 6.244, -10.113], [-4.972, 6.231, -9.895], [2.065, 4.191, -9.028], [-2.107, 4.205, -8.994], [-6.258, 4.143, -8.939], [-4.145, 4.149, -7.383], [4.183, 4.175, -7.403], [0.011, 4.155, -7.425], [-4.182, 6.254, -5.909], [-0.007, 2.083, -5.91], [-4.174, 2.058, -5.91], [-2.087, 2.087, -4.428], [-2.087, 6.262, -4.428], [-6.262, 6.262, -4.428], [-2.087, 4.174, -2.952], [-6.262, 4.174, -2.952], [2.087, 4.174, -2.952], [4.174, 4.174, -1.476], [0.0, 4.174, -1.476], [-4.174, 4.174, -1.476], [0.0, 2.087, 0.0], [-4.174, 2.087, 0.0], [-4.174, 6.262, 0.0], [-2.087, 6.262, 1.476], [2.087, 2.087, 1.476], [-2.087, 2.087, 1.476], [-6.262, 4.174, 2.952], [2.087, 4.174, 2.952], [-2.087, 4.174, 2.952], [0.0, 4.174, 4.428], [-4.174, 4.174, 4.428], [0.0, 0.0, 4.428], [-4.158, 2.088, 5.918], [-4.206, 6.258, 5.907], [0.005, 2.075, 5.908], [2.067, 2.099, 7.436], [-2.06, 2.098, 7.426], [-2.104, 6.31, 7.361], [-2.031, 4.218, 8.935], [-6.268, 4.142, 9.002], [2.103, 4.153, 9.042], [0.015, 5.474, 10.029], [-4.181, 5.371, 10.078], [0.049, 1.213, 10.118], [-2.074, 3.147, 11.663], [-1.988, 7.16, 11.901], [2.032, 3.197, 11.905], [-0.365, 4.813, 12.998], [0.95, 1.025, 13.244], [-4.051, 3.959, 13.347], [-4.139, 6.152, 13.341], [-1.242, 1.141, 13.332], [0.161, 2.851, 15.329], [3.598, 3.699, 15.493], [-2.315, 5.327, 15.334], [-3.177, 2.006, 15.29], [-5.663, 4.605, 15.482], [-1.769, 3.396, 16.722], [1.566, 4.218, 16.766], [-4.263, 5.92, 16.926], [-0.948, 6.742, 16.772], [0.741, 0.922, 16.906], [2.128, 2.335, 18.193], [-2.842, 7.313, 18.189], [-0.366, 4.813, 18.076], [-1.225, 1.495, 18.126], [-3.678, 3.952, 18.117], [-1.795, 3.371, 21.699], [1.526, 4.226, 21.741], [-4.343, 5.903, 21.669], [-0.976, 6.717, 21.655], [0.68, 0.909, 21.715], [-3.76, 3.946, 22.964], [-0.408, 4.819, 23.028], [2.118, 2.29, 23.067], [-2.926, 7.308, 22.95], [-1.245, 1.462, 23.092], [0.167, 2.864, 24.501], [3.464, 3.72, 24.504], [-2.438, 5.356, 24.35], [-3.172, 2.005, 24.498], [-5.688, 4.439, 24.392]]}}], "notes_on_the_results": {"notes": ["in cell 1 the two interfaces together are rich in the semiconductor's anions, as the search could choose among a face's endings and add atoms; a real contact with fewer to draw on could have another barrier", "at electron barriers under 0.09 eV the Fermi level is inside r²SCAN's own conduction band, whose electrons may hold the barrier up", "in its cell the two crystals have mixed, so the interface isn't abrupt: the barrier there is that of the mixed layer found, and not of the contact's own crystal and face, and the interface energy includes the heat of that reaction, as far as this thin cell and short search let it go", "the search could add or remove atoms at the chemical potentials given, as if from a reservoir, and the interface energy includes what that gained; had the two crystals been their only source, with pure elements left over, the same cells would give −1.63 J/m², or less if those elements reacted in turn"]}, "run_times": ["structure search with the learned potential PET-MAD (91 atoms): 493 s on 16 vCPUs (AMD EPYC).", "r²SCAN relaxation in our DFT code (91 atoms): 43 s on 16 vCPUs (AMD EPYC).", "r²SCAN single point in our DFT code (91 atoms): 435 s on 16 vCPUs (AMD EPYC)."]}